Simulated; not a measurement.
{"formula": "SrCa3IrO6", "space_group": "C2", "property": "effective masses", "method": {"name": "r²SCAN without spin–orbit coupling or phonons, as the bare bands' conductivity masses, averaged over each edge's carriers at 300 K", "program": "The DFT code and BoltzTraP2 26.3.1", "known_error": "We have no test on magnets or on bands as narrow as its electrons' and holes', whose masses depend strongly on the functional, and whose real carriers often hop as small polarons."}, "notes": ["A carrier's mass is the harmonic mean over directions.", "The distance to the next band is the least at one k-point, among the states within 0.1 eV of the edge.", "Spin–orbit coupling on its heavy atoms can change the masses markedly.", "The moments are held in their order, which a real crystal may have lost at 300 K. Another order, even of nearly the same energy, can halve or double a heavy mass.", "Values are capped at 50 mₑ. A heavier mass is only rough, and the interpolation's noise can make it far too light.", "The remaining notes are on the crystal's structure and ground state.", "The magnetic orders were compared without spin–orbit coupling, which is strong on Ir, and can change which is lowest.", "r²SCAN can choose the wrong magnetic order, or give one to a crystal that really has none."], "caution": "Some of these results are doubtful; see the notes after them.", "structure": {"cell": {"a": 9.153, "b": 9.657, "c": 6.613, "beta": 90.58}, "sites": [["Sr", "4c", 0.1855, 0, 0.1335], ["Ca", "2a", 0, 0.3285, 0], ["Ca", "2a", 0, 0.6819, 0], ["Ca", "2b", 0, 0.1802, 0.5], ["Ca", "2b", 0, 0.5343, 0.5], ["Ca", "4c", 0.1826, 0.8577, 0.6359], ["Ir", "4c", 0.2469, 0.6812, 0.2536], ["O", "4c", 0.0639, 0.79, 0.3059], ["O", "4c", 0.0719, 0.0693, 0.7936], ["O", "4c", 0.1236, 0.5092, 0.1778], ["O", "4c", 0.1289, 0.3501, 0.6674], ["O", "4c", 0.2429, 0.751, 0.9609], ["O", "4c", 0.2484, 0.1201, 0.4559]], "relaxed_in": "r²SCAN", "starting_structure": "a calculated one from the Materials Project"}, "values": {"electron_mass_mₑ": 12, "electron_masses_by_direction_mₑ": {"at 5° from c": 4.8, "at 5° from the normal to the bc plane": 30, "along b": "over 50"}, "electron_density_of_states_mass_mₑ": 12, "effective_density_of_conduction_states_at_300_K_per_cm3": 1e+21, "distance_to_the_next_conduction_band_of_its_spin_eV": 0.0, "hole_mass_mₑ": 5.4, "hole_masses_by_direction_mₑ": {"along b": 2.9, "at 12° from the normal to the ab plane": 6.7, "at 12° from a": 17}, "hole_density_of_states_mass_mₑ": 8.2, "effective_density_of_valence_states_at_300_K_per_cm3": 5.8e+20, "distance_to_the_next_valence_band_of_its_spin_eV": 0.0}, "ground_state": {"method": "r²SCAN", "program": "dft", "energy_above_hull_meV_per_atom": 31, "magnetic_order": "antiferromagnetic", "kind_of_order_is_decided_in_this_method": false}, "notes_on_the_results": {"notes": ["Electrons: 4.81 mₑ at 5° from c, 30.4 at 5° from the normal to the bc plane and 74 along b, with a harmonic mean of 11.8. Their density-of-states mass, with all bands and valleys, is 11.6 mₑ. At the edge's own wavevector, the next band of its spin lies 0.01 eV higher. Among the states within 0.1 eV of the edge, that vertical distance falls to zero.", "The gap of these bands, 0.29 eV, is well under HSE06's, 1.57, but HSE06 can overstate the gaps of such compounds, so either may be the nearer.", "The real crystal may be a metal, without these band edges.", "The magnetic cell is twice as large as the crystal's primitive cell. That folds the bands, so the next band can be the same one, brought from another wavevector.", "The remaining notes are on the crystal's structure and ground state.", "The ground state's band edges weren't searched for again with spin–orbit coupling, so its gap with that may be too wide.", "Without a U, the gap in r²SCAN of a compound with moments on an open d shell can be several times too narrow."]}, "run_times": {"this_property": ["r²SCAN single point with band energies, 6 runs (44 atoms, 180 k-points, spin-polarised): from 1.8 min (bands at 1 k-point) to 8.5 min (bands at 320 k-points) on 16 vCPUs (AMD EPYC), summing to 37 min.", "BoltzTraP2, band interpolation and Boltzmann transport (44 atoms, 16 bands, 520 irreducible k-points): 8 s on 4 vCPUs (Intel Xeon).", "Together these used 9.8 vCPU-hours."]}}